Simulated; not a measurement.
{"material": "ZrCr₂ on diamond(110)", "family": "contacts to diamond", "design": {"semiconductor": "diamond", "face": "(110)", "contact": "ZrCr2", "termination": null}, "name": "ZrCr₂ on diamond(110)", "semiconductor": "diamond", "semiconductor_face": "(110)", "contact": "ZrCr2", "contact_structure": "relaxed from COD 1524738", "contact_space_group": "Fd-3m", "spin": "none, so any magnetic order is left out", "terminating_element": null, "segregated_element": null, "method": "Periodic cells of alternating semiconductor and contact, each with two interfaces and its own orientation of the contact, which takes the strain. The learned potential PET-MAD chose each cell's endings and arrangement. Our DFT code then relaxed all but the semiconductor's middle in r²SCAN (PAW, 480 eV). A barrier joins r²SCAN's Fermi level to the bulk's HSE06 band edges through the electrostatic potential in that middle, with spin–orbit coupling in the valence edge. It and the interface energy are means of the cell's two interfaces. The interface energy is against the bulk semiconductor and the strained contact, whose strain energy is the learned potential's, at the chemical potentials given, which are in the middle of any range that is left free, and against the pure element for any added atoms. That with no reservoir has each cell at the potentials that favour it least, of those that the two crystals allow. A relaxation has settled once its forces are under 0.12 eV/Å and the next step promises under 0.03 eV, or once they are under 0.35 eV/Å and two steps have gained under 0.03 eV.", "check_against_measurements": {"summary": "This method failed its comparison with measurements on such contacts. Against published hole barriers of 38 contacts on bare or terminated diamond, it was 0.62 eV off (root mean square), and 0.31 eV too high on average. The difference between two contacts or terminations was 0.66 eV off, which ties with the 0.67 eV of predicting none. Compounds and interface energies are unchecked. That comparison came before terminated faces were made to keep their order, and a rerun of most of those cases was no better. The calculated gap is 5.30 eV, against a measured 5.47 (as quoted by Baumann and Nemanich, Journal of Applied Physics 83, 2072, 1998). So these values are this method's, and aren't known to be a real contact's.", "properties": {}}, "notes": ["with one cell, the barrier is that of the arrangement found, and another search could give a different one", "every interface is clean and at 0 K; the search lets the outer 3 to 4 Å of each crystal mix, which for a reactive metal can take up most or all of the contact, as that may be only 11 Å thick", "the search is short and can miss the lowest arrangement, and the barriers have no image lowering or band bending", "the k-mesh is shifted to leave out the zone's centre, so states at a band's very edge aren't sampled; a negative barrier means that the Fermi level lies in the band, and its size is rough", "VASP supplied the band edges' small steps from the k-mesh to the true extrema, and the spin–orbit shift"], "electron_barrier_eV": 4.0, "hole_barrier_eV": 1.3, "hse06_band_gap_eV": 5.3, "interface_energy_J_per_m2": 3.18, "interface_energy_with_no_reservoir_J_per_m2": 3.18, "values_are": "means over the cells", "cells_without_a_result": 0, "barrier_standard_error_eV": 0.14, "barrier_standard_error_is": "from the 0.14 eV by which such a contact's cells usually scatter", "chemical_potentials_against_the_elements_eV": {"C": 0.0, "Zr": 0.0, "Cr": 0.0}, "cells": [{"contact_face": "(110)", "contact_strains_percent": [0.2, 0.2], "area_angstrom2": 35.9, "formula": "C122Cr20Zr10", "electron_barrier_eV": 4.0, "hole_barrier_eV": 1.3, "interface_energy_J_per_m2": 3.18, "k_mesh": [6, 4, 1], "largest_force_eV_per_angstrom": 0.292, "relaxation_settled": true, "thickest_mixed_layer_angstrom": 0.2, "contact_atoms": 30, "contact_atoms_over_3.6_angstrom_from_the_semiconductors": 16, "structure_from_the_learned_potential": {"lattice_angstrom": [[5.035, 0.0, 0.0], [0.0, 7.121, 0.0], [-0.02, -0.005, 31.747]], "species": ["Cr", "Cr", "Zr", "Zr", "Cr", "Cr", "C", "Cr", "C", "C", "C", "C", "C", "C", "C", "C", "C", "C", "C", "C", "C", "C", "C", "C", "C", "C", "C", "C", "C", "C", "C", "C", "C", "C", "C", "C", "C", "C", "C", "C", "C", "C", "C", "C", "C", "C", "C", "C", "C", "C", "C", "C", "C", "C", "C", "C", "C", "C", "C", "C", "C", "C", "C", "C", "C", "C", "C", "C", "C", "C", "C", "C", "C", "C", "C", "C", "C", "C", "C", "C", "C", "C", "C", "C", "C", "C", "C", "C", "C", "C", "C", "C", "C", "C", "C", "C", "C", "C", "C", "C", "C", "C", "C", "C", "C", "C", "C", "C", "C", "C", "C", "C", "C", "C", "C", "C", "C", "C", "C", "C", "C", "C", "C", "C", "C", "C", "C", "C", "Cr", "C", "Cr", "Cr", "Zr", "Zr", "Cr", "Cr", "Zr", "Zr", "Cr", "Cr", "Cr", "Cr", "Zr", "Zr", "Cr", "Cr", "Cr", "Cr", "Zr", "Zr", "Cr", "Cr"], "cartesian_positions_angstrom": [[1.258, 5.691, -11.474], [3.778, 2.039, -11.508], [1.259, 1.484, -10.25], [3.775, 6.551, -10.175], [2.613, 3.897, -10.001], [4.935, 3.894, -10.003], [3.775, 1.8, -9.628], [1.258, 6.066, -9.473], [3.774, 0.936, -8.261], [3.775, 4.38, -8.17], [1.256, 4.4, -8.169], [5.033, 0.024, -8.164], [2.515, 0.024, -8.163], [1.256, 0.832, -8.131], [2.51, 3.586, -8.092], [0.005, 3.584, -8.092], [3.773, 5.347, -6.945], [3.774, 1.775, -6.936], [1.258, 5.37, -6.935], [2.534, 6.235, -6.929], [5.016, 6.231, -6.932], [2.516, 2.639, -6.933], [0.002, 2.632, -6.936], [1.262, 1.762, -6.915], [3.78, 4.437, -5.672], [1.253, 4.447, -5.67], [3.777, 0.877, -5.67], [5.036, 3.543, -5.669], [2.514, 3.556, -5.672], [2.52, -0.01, -5.658], [5.032, -0.014, -5.664], [1.257, 0.88, -5.649], [3.776, 5.335, -4.408], [5.038, 2.667, -4.4], [3.775, 1.782, -4.411], [2.518, 6.227, -4.4], [1.255, 5.341, -4.409], [2.518, 2.677, -4.406], [5.031, 6.23, -4.402], [1.265, 1.778, -4.401], [0.0, 0.0, -3.147], [3.777, 4.451, -3.147], [0.0, 3.561, -3.147], [3.777, 0.89, -3.147], [2.518, 0.0, -3.147], [1.259, 4.451, -3.147], [2.518, 3.561, -3.147], [1.259, 0.89, -3.147], [1.259, 1.78, -1.888], [0.0, 6.231, -1.888], [1.259, 5.341, -1.888], [0.0, 2.67, -1.888], [3.777, 1.78, -1.888], [2.518, 6.231, -1.888], [3.777, 5.341, -1.888], [2.518, 2.67, -1.888], [2.518, 3.561, -0.629], [1.259, 0.89, -0.629], [2.518, 0.0, -0.629], [1.259, 4.451, -0.629], [0.0, 3.561, -0.629], [3.777, 0.89, -0.629], [0.0, 0.0, -0.629], [3.777, 4.451, -0.629], [3.777, 5.341, 0.629], [2.518, 2.67, 0.629], [3.777, 1.78, 0.629], [2.518, 6.231, 0.629], [1.259, 5.341, 0.629], [0.0, 2.67, 0.629], [1.259, 1.78, 0.629], [0.0, 6.231, 0.629], [0.0, 0.0, 1.888], [3.777, 4.451, 1.888], [0.0, 3.561, 1.888], [3.777, 0.89, 1.888], [2.518, 0.0, 1.888], [1.259, 4.451, 1.888], [2.518, 3.561, 1.888], [1.259, 0.89, 1.888], [1.259, 1.78, 3.147], [0.0, 6.231, 3.147], [1.259, 5.341, 3.147], [0.0, 2.67, 3.147], [3.777, 1.78, 3.147], [2.518, 6.231, 3.147], [3.777, 5.341, 3.147], [2.518, 2.67, 3.147], [2.516, 3.565, 4.4], [1.255, 0.889, 4.399], [-0.004, 0.001, 4.4], [2.516, 0.0, 4.404], [3.773, 0.892, 4.405], [1.257, 4.454, 4.404], [5.038, 3.559, 4.406], [3.78, 4.448, 4.405], [2.507, 2.676, 5.66], [1.255, 1.775, 5.654], [-0.013, 6.232, 5.658], [0.0, 2.67, 5.663], [2.515, 6.228, 5.66], [3.77, 1.789, 5.666], [1.25, 5.346, 5.663], [3.77, 5.335, 5.667], [1.248, 0.889, 6.911], [-0.011, 3.561, 6.92], [5.023, 7.12, 6.914], [2.512, 0.001, 6.911], [2.508, 3.563, 6.921], [3.768, 0.885, 6.924], [1.249, 4.454, 6.926], [3.766, 4.448, 6.936], [1.247, 1.774, 8.173], [5.008, 6.244, 8.185], [-0.01, 2.645, 8.184], [2.519, 6.246, 8.181], [2.505, 2.644, 8.18], [1.246, 5.375, 8.193], [3.765, 1.784, 8.19], [3.763, 5.361, 8.206], [-0.006, 3.591, 9.345], [2.498, 3.589, 9.343], [1.248, 0.846, 9.384], [2.502, 0.034, 9.418], [-0.006, 0.035, 9.42], [1.246, 4.404, 9.426], [3.762, 4.385, 9.425], [3.764, 0.94, 9.515], [1.251, 6.068, 10.727], [3.764, 1.806, 10.885], [4.925, 3.891, 11.258], [2.605, 3.889, 11.257], [3.768, 6.548, 11.428], [1.249, 1.478, 11.5], [3.768, 2.031, 12.77], [1.249, 5.681, 12.732], [1.25, 3.012, 13.964], [3.767, 4.746, 13.938], [2.513, 0.327, 14.005], [-0.021, 0.33, 14.006], [3.764, 2.131, 15.265], [1.246, 5.663, 15.25], [3.762, 6.541, 16.5], [1.246, 1.228, 16.502], [-0.012, 3.892, 16.506], [2.503, 3.893, 16.506], [1.242, 5.66, 17.76], [3.761, 2.13, 17.748], [1.243, 3.014, 19.044], [3.761, 4.748, 19.067], [2.507, 0.33, 18.996], [-0.029, 0.334, 18.997]]}, "structure_relaxed_in_r2scan": {"lattice_angstrom": [[5.035, 0.0, 0.0], [0.0, 7.121, 0.0], [-0.008, 0.004, 31.753]], "species": ["Cr", "Cr", "Zr", "Zr", "Cr", "Cr", "C", "Cr", "C", "C", "C", "C", "C", "C", "C", "C", "C", "C", "C", "C", "C", "C", "C", "C", "C", "C", "C", "C", "C", "C", "C", "C", "C", "C", "C", "C", "C", "C", "C", "C", "C", "C", "C", "C", "C", "C", "C", "C", "C", "C", "C", "C", "C", "C", "C", "C", "C", "C", "C", "C", "C", "C", "C", "C", "C", "C", "C", "C", "C", "C", "C", "C", "C", "C", "C", "C", "C", "C", "C", "C", "C", "C", "C", "C", "C", "C", "C", "C", "C", "C", "C", "C", "C", "C", "C", "C", "C", "C", "C", "C", "C", "C", "C", "C", "C", "C", "C", "C", "C", "C", "C", "C", "C", "C", "C", "C", "C", "C", "C", "C", "C", "C", "C", "C", "C", "C", "C", "C", "Cr", "C", "Cr", "Cr", "Zr", "Zr", "Cr", "Cr", "Zr", "Zr", "Cr", "Cr", "Cr", "Cr", "Zr", "Zr", "Cr", "Cr", "Cr", "Cr", "Zr", "Zr", "Cr", "Cr"], "cartesian_positions_angstrom": [[1.261, 5.685, -11.496], [3.779, 2.016, -11.554], [1.261, 1.548, -10.263], [3.779, 6.572, -10.16], [2.654, 3.885, -10.03], [4.903, 3.884, -10.03], [3.779, 1.836, -9.63], [1.262, 6.063, -9.429], [3.78, 0.931, -8.251], [3.779, 4.407, -8.152], [1.261, 4.401, -8.157], [5.041, 0.02, -8.145], [2.517, 0.021, -8.146], [1.261, 0.845, -8.153], [2.516, 3.602, -8.07], [0.006, 3.601, -8.07], [3.778, 5.361, -6.94], [3.776, 1.778, -6.937], [1.263, 5.384, -6.93], [2.543, 6.244, -6.918], [5.016, 6.24, -6.919], [2.517, 2.637, -6.936], [0.001, 2.637, -6.934], [1.259, 1.774, -6.917], [3.78, 4.443, -5.678], [1.259, 4.451, -5.675], [3.779, 0.884, -5.669], [5.04, 3.557, -5.666], [2.517, 3.562, -5.671], [2.522, 0.003, -5.656], [5.034, 0.001, -5.658], [1.26, 0.885, -5.659], [3.78, 5.337, -4.41], [5.033, 2.67, -4.406], [3.772, 1.782, -4.41], [2.523, 6.232, -4.406], [1.261, 5.344, -4.409], [2.518, 2.677, -4.41], [5.035, 6.233, -4.407], [1.26, 1.783, -4.405], [0.0, 0.0, -3.147], [3.777, 4.451, -3.147], [0.0, 3.561, -3.147], [3.777, 0.89, -3.147], [2.518, 0.0, -3.147], [1.259, 4.451, -3.147], [2.518, 3.561, -3.147], [1.259, 0.89, -3.147], [1.259, 1.78, -1.888], [0.0, 6.231, -1.888], [1.259, 5.341, -1.888], [0.0, 2.67, -1.888], [3.777, 1.78, -1.888], [2.518, 6.231, -1.888], [3.777, 5.341, -1.888], [2.518, 2.67, -1.888], [2.518, 3.561, -0.629], [1.259, 0.89, -0.629], [2.518, 0.0, -0.629], [1.259, 4.451, -0.629], [0.0, 3.561, -0.629], [3.777, 0.89, -0.629], [0.0, 0.0, -0.629], [3.777, 4.451, -0.629], [3.777, 5.341, 0.629], [2.518, 2.67, 0.629], [3.777, 1.78, 0.629], [2.518, 6.231, 0.629], [1.259, 5.341, 0.629], [0.0, 2.67, 0.629], [1.259, 1.78, 0.629], [0.0, 6.231, 0.629], [0.0, 0.0, 1.888], [3.777, 4.451, 1.888], [0.0, 3.561, 1.888], [3.777, 0.89, 1.888], [2.518, 0.0, 1.888], [1.259, 4.451, 1.888], [2.518, 3.561, 1.888], [1.259, 0.89, 1.888], [1.259, 1.78, 3.147], [0.0, 6.231, 3.147], [1.259, 5.341, 3.147], [0.0, 2.67, 3.147], [3.777, 1.78, 3.147], [2.518, 6.231, 3.147], [3.777, 5.341, 3.147], [2.518, 2.67, 3.147], [2.521, 3.566, 4.402], [1.261, 0.89, 4.403], [0.002, -0.0, 4.406], [2.522, 0.003, 4.402], [3.781, 0.895, 4.413], [1.261, 4.452, 4.409], [5.038, 3.563, 4.404], [3.781, 4.453, 4.409], [2.515, 2.675, 5.659], [1.259, 1.782, 5.659], [-0.001, 6.23, 5.662], [0.003, 2.674, 5.664], [2.52, 6.235, 5.66], [3.776, 1.791, 5.673], [1.261, 5.346, 5.668], [3.776, 5.342, 5.668], [1.258, 0.884, 6.912], [-0.002, 3.559, 6.924], [5.032, 7.122, 6.912], [2.521, 0.004, 6.911], [2.515, 3.555, 6.923], [3.778, 0.886, 6.928], [1.258, 4.448, 6.929], [3.773, 4.447, 6.934], [1.259, 1.771, 8.173], [5.018, 6.239, 8.173], [0.002, 2.639, 8.192], [2.535, 6.243, 8.172], [2.514, 2.641, 8.195], [1.26, 5.376, 8.19], [3.775, 1.782, 8.197], [3.775, 5.365, 8.2], [0.003, 3.598, 9.331], [2.52, 3.601, 9.332], [1.26, 0.84, 9.41], [2.518, 0.015, 9.404], [0.004, 0.013, 9.405], [1.26, 4.393, 9.417], [3.78, 4.409, 9.412], [3.78, 0.928, 9.509], [1.261, 6.057, 10.689], [3.778, 1.833, 10.889], [4.901, 3.88, 11.291], [2.654, 3.881, 11.29], [3.778, 6.57, 11.42], [1.259, 1.544, 11.521], [3.776, 2.014, 12.814], [1.258, 5.684, 12.755], [1.256, 2.984, 13.993], [3.774, 4.722, 13.941], [2.512, 0.297, 14.014], [-0.0, 0.297, 14.014], [3.773, 2.087, 15.262], [1.255, 5.618, 15.259], [3.772, 6.507, 16.506], [1.254, 1.181, 16.506], [-0.01, 3.847, 16.506], [2.519, 3.848, 16.506], [1.254, 5.621, 17.754], [3.772, 2.088, 17.75], [1.253, 2.988, 19.018], [3.771, 4.726, 19.072], [2.51, 0.301, 18.999], [-0.003, 0.301, 18.999]]}}], "run_times": ["structure search with the learned potential PET-MAD (152 atoms): 808 s on 16 vCPUs (AMD EPYC).", "r²SCAN relaxation in our DFT code (152 atoms): 250 s on 16 vCPUs (AMD EPYC).", "r²SCAN single point in our DFT code (152 atoms): 526 s on 16 vCPUs (AMD EPYC)."]}